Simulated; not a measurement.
{"formula": "BaAs2O6", "space_group": "C2/c", "property": "point defect", "of": {"defect": "As vacancy", "site": ["As", "4e", 0, 0.6878, 0.25]}, "method": {"name": "r²SCAN supercell at one k-point, searched from several starting structures in PBEsol, corrected for its size, and set against HSE06's band edges", "program": "VASP 6.6.1, with our DFT code for the band edges and the permittivity, and pydefect 0.10.1 for the correction", "known_error": "This sort of defect wasn't checked systematically, but donors' levels deeper than 0.1 eV were 0.4 eV from measured ones on average, and anion vacancies' 0.6 eV; formation energies were 0.5 eV off for Schottky and Frenkel pairs, nearly all in halides, and a like calculation of neutral oxygen vacancies was 0.8 eV off."}, "notes": ["The remaining notes are on the crystal's structure and ground state.", "A real form can lie above another if it is made at high pressure or temperature. DFT can also misrank two forms, as r²SCAN puts rutile above anatase, and hcp Co above bcc.", "The gap in r²SCAN is typically 20 to 30% too narrow, by our tests."], "caution": "Some of these results are doubtful; see the notes after them.", "structure": {"cell": {"a": 7.358, "b": 17.848, "c": 4.991, "beta": 128.47}, "sites": [["Ba", "4e", 0, 0.1442, 0.25], ["As", "4e", 0, 0.5344, 0.25], ["As", "4e", 0, 0.6878, 0.25], ["O", "8f", 0.1443, 0.2678, 0.6459], ["O", "8f", 0.1776, 0.4695, 0.6059], ["O", "8f", 0.1834, 0.3844, 0.0374]], "relaxed_in": "r²SCAN", "starting_structure": "a calculated one from the Materials Project"}, "values": {"host_band_gap_eV": 5.0, "stable_charges": null, "transition_levels": [{"charges": "+1/0", "above_valence_band_eV": 1.83, "below_conduction_band_eV": 3.17}, {"charges": "0/-1", "above_valence_band_eV": 2.6, "below_conduction_band_eV": 2.4}, {"charges": "-1/-2", "above_valence_band_eV": 2.93, "below_conduction_band_eV": 2.07}, {"charges": "-2/-3", "above_valence_band_eV": null, "below_conduction_band_eV": null}, {"charges": "-3/-4", "above_valence_band_eV": null, "below_conduction_band_eV": null}, {"charges": "-4/-5", "above_valence_band_eV": 3.43, "below_conduction_band_eV": 1.57}], "formation_energy_with_fermi_level_at_valence_band_top_eV": {"+1": 3.33, "0": 5.17, "-1": 7.77, "-2": 10.7, "-3": null, "-4": 17.32, "-5": 20.75}, "formation_energy_with_fermi_level_in_mid_gap_eV": 5.17, "growth_for_these_energies": {"favours_the_defect": "most", "chemical_potentials_from_elements_at_0_K_eV": {"As": -1.85}, "in_equilibrium_with": ["O₂ gas at 1000 K and 1 bar", "solid Ba₂As₂O₇ from the Materials Project"]}, "opposite_growth": {"chemical_potentials_from_elements_at_0_K_eV": {"As": -1.0}, "in_equilibrium_with": ["solid Ba₂As₂O₇ from the Materials Project", "solid As₂O₃ from the Materials Project"], "adds_to_formation_energy_eV": 0.85}, "unpaired_electrons": {"+1": 0, "0": 1, "-1": 2, "-2": 1, "-3": 0, "-4": 1, "-5": 0}, "capture_of_a_carrier": {"charge_before": -1, "captures": "hole", "zero_phonon_line_eV": 2.6, "relaxation_energy_eV": 1.28, "mean_phonon_energy_meV": 57, "huang_rhys_factor": null, "classical_barrier_to_nonradiative_capture_eV": 0.34, "emission_peak_if_radiative_eV": 1.32, "emission_width_at_300_K_eV": 0.71}}, "ground_state": {"method": "r²SCAN", "program": "our DFT code", "energy_above_hull_meV_per_atom": 10, "magnetic_order": "none"}, "notes_on_the_results": {"notes": ["Charges from +1 to −5 were calculated, in a supercell of 72 atoms whose images lie 9.8 Å apart. There, at one mean-value k-point, away from Γ, VASP relaxed 61 defect structures with PBEsol, and then, with r²SCAN, the best at each charge that the defect held. A relaxation stops, often at its first step in the second functional, once it is predicted to gain under 4 meV more in the first or 8 meV in the second, and that gain is counted. One that runs out of steps may have up to 50 meV left. The size correction (after Kumagai and Oba) uses a static permittivity of 9.1 to 10.0 by axis. Of two sites it is on the one that is lowest at a charge of −5, by 1.08 eV in PBEsol. Its other charges were started only there, and on another site its levels may differ.", "Aligned by the mean electrostatic potential, HSE06's valence-band top lies 0.79 eV below r²SCAN's, and its conduction-band bottom 0.42 eV above r²SCAN's, whose gap is 3.80 eV with the supercell's settings. Unless it is said below, a deep level stays put while those edges move, so its depth changes by that edge's shift.", "At a charge of −5, its 4 nearest O (at first 1.65 to 1.77 Å away) move by 0.2 to 0.6 Å outwards. At a charge of −4, with one unpaired electron and 87% of the atoms' spin on two O, its 4 nearest O (at first 1.65 to 1.77 Å away) move by 0.1 to 0.5 Å outwards. At a charge of −2, with one unpaired electron and 94% of the atoms' spin on two O, one O atom nearby moves 1.8 Å, and then has 1 O at 1.33 Å, while one other O atom moves 0.9 Å. At a charge of −1, with two unpaired electrons and 83% of the atoms' spin on two O, one O atom nearby moves 1.5 Å, into the empty site, and then has 1 O at 1.27 Å. At a charge of 0, with one unpaired electron and 85% of the atoms' spin on two O, one O atom nearby moves 1.7 Å, into the empty site, and then has 2 O at 1.31 to 1.46 Å.", "At a charge of −3 it or the atoms near it can rearrange, but the best such structure that was found misses being stable by 0.58 eV where it comes nearest: one O atom nearby moves 1.0 Å, and then has 1 O at 1.56 Å and 1 As at 1.81 Å, while 2 other O atoms move 0.6 to 0.8 Å.", "At a charge of −1 the defect can capture a hole from the valence-band top, which frees 2.60 eV. The atoms then move, by 6.0 amu^½ Å in mass-weighted distance, and give 1.28 eV to phonons, so the emission peaks at 1.32 eV. Of that relaxation, 0.40 eV is the correction for the cell's size, mostly for the ions' polarisation beyond it. The motion and its forces are only those within the cell. By the forces that set off that motion, the phonons' mean energy is 57 meV, and so the Huang–Rhys factor is 22. That makes the band 0.64 eV wide at half its height in the cold, and 0.71 eV at 300 K. The two states' parabolas cross 0.34 eV up, which is the classical barrier to capture without light. Any error in HSE06's gap passes into these energies. Stiff modes rule the phonons' mean energy, and far softer ones the atoms' motion, so that Huang–Rhys factor can't be trusted. The hole is taken from its band's edge, though by this method it first traps itself in this crystal, by 0.88 eV, which would lower the zero-phonon line by as much. In our tests in GaN, this method's emission peaks were 0.15 to 0.9 eV too low.", "At a charge of −1 at least one starting structure didn't settle, or rearranged the whole cell, and is left out. At a charge of −3 or above, the vacancy's holes can bond the anions around it in many ways. So further starting structures brought those anions together, or moved one towards the empty site. The most promising new structures, if any, were also relaxed in r²SCAN, and count where it finds them clearly lower. A still lower one isn't ruled out. At a charge of −5 the correction for the cell's size is 4.3 eV. It takes the charge as a point, and hasn't been tested here at so high a charge, so what rests on that state is less sure than usual.", "The closed shell at a charge of −3 came out unstable beside a stable open one, from whose structure it wasn't started. So a lower form or spin of it may have been missed, and its energy and levels aren't settled.", "These numbers aren't settled, and are only for information. The charges that came out stable are +1, 0, −1, −2, −4 and −5. With the Fermi level at the valence-band top, the formation energy came out at 14.59 eV at a charge of −3. Counted from the valence-band top, the runs put the level (−2/−4) at 3.31 eV.", "O₂ is taken as no richer than at 1000 K and 1 bar, and all else is at 0 K. With the Fermi level less than 0.85 eV below the conduction-band bottom its energy is below zero, so it would form until it had pushed the Fermi level back.", "The size correction reaches 4.3 eV, so the energy at a charge of −4 and −5 is less sure. Its structure at a charge of +1 isn't described here, and may differ by bonds that are broken or made. Each charge's spin was chosen at a k-point that splits degenerate levels, and in PBEsol unless another came close there, so a higher one may be the true one. Only the nearest neighbours are listed, so longer bonds may be left out. HSE06 often makes so wide a gap too narrow, by a few tenths of an eV or, in the widest, by over 2 eV, so levels may lie further from one edge or both than is given, and one just inside the true gap may be missed. The edges' error also passes into the formation energies of charged states, and of those with a shallow or localised carrier.", "The remaining notes are on the crystal's structure and ground state.", "The crystal lies 10 meV per atom above another structure of this formula, one built by analogy with a form of SrAs₂O₆, in space group P6_3/mcm."]}, "run_times": {"this_property": ["Our DFT code, r²SCAN single point (18 atoms, 36 k-points): 9 s on 4 vCPUs (AMD EPYC).", "Our DFT code, HSE06 single point (18 atoms, 24 k-points): 38 s on 16 vCPUs (AMD EPYC).", "Our DFT code, r²SCAN single point with band energies (18 atoms, 72 k-points, bands at 4 k-points): 16 s on 4 vCPUs (AMD EPYC).", "Our DFT code, r²SCAN DFPT Γ-point phonons, permittivity and Born charges with their ground state (18 atoms, 36 k-points, further k-points of its own for the field's response): 40 s on 16 vCPUs (AMD EPYC).", "pydefect, finite-size charge corrections, 67 runs: 2 to 3 s each on 4 vCPUs, summing to 2.4 min.", "Its runs, timed or not, include those on the perfect crystal, and any on an element, but not those behind its hull of competing phases."]}}